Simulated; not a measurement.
{"formula": "C18H18Cl2N2O2", "space_group": "P-1", "property": "electric field gradients and quadrupole couplings", "method": {"name": "r²SCAN+rVV10", "program": "dft", "known_error": "In our tests on 74 crystals, 83 quadrupole couplings of various elements lay typically 10% from the measured ones, and within 25% four times in five, though small ones can be far off."}, "notes": ["The gradients are for atoms at rest. Vzz is the tensor's principal value of largest size. A coupling is the size of eQVzz/h, for the isotope's tabulated quadrupole moment Q (Stone, IAEA, INDC(NDS)-0833, 2021). A site's number counts its element's sites in the structure's order.", "Our tests had no ²H, and no ¹⁴N in a molecule. Where water or a CH₃, NH₃ or NH₄ group turns, a measured coupling is an average, and can be far smaller.", "The remaining notes are on the crystal's structure and ground state.", "In a crystal of molecules, the gap in r²SCAN+rVV10 was typically 35 to 45% narrower than by G₀W₀ in our tests."], "caution": "Some of these results are doubtful; see the notes after them.", "structure": {"cell": {"a": 4.207, "b": 8.692, "c": 11.758, "alpha": 70.17, "beta": 88.07, "gamma": 83.08}, "sites": [["C", "2i", 0.0214, 0.0171, 0.2266], ["C", "2i", 0.0418, 0.2223, 0.031], ["C", "2i", 0.1454, 0.0666, 0.1107], ["C", "2i", 0.1817, 0.6717, 0.9343], ["C", "2i", 0.2044, 0.8781, 0.7368], ["C", "2i", 0.3047, 0.7214, 0.8181], ["C", "2i", 0.3422, 0.3906, 0.4633], ["C", "2i", 0.3931, 0.5449, 0.3817], ["C", "2i", 0.4512, 0.3471, 0.5821], ["H", "2i", 0.0358, 0.332, 0.358], ["H", "2i", 0.098, 0.8956, 0.2898], ["H", "2i", 0.1062, 0.1886, 0.4927], ["H", "2i", 0.2577, 0.5505, 0.9976], ["H", "2i", 0.3211, -0.0155, 0.0833], ["H", "2i", 0.3059, 0.582, 0.2893], ["H", "2i", 0.412, 0.2277, 0.6465], ["H", "2i", 0.4978, 0.854, 0.6109], ["H", "2i", 0.4816, 0.6389, 0.7912], ["O", "2i", 0.3157, 0.9331, 0.6226], ["N", "2i", 0.2014, 0.2772, 0.4246], ["Cl", "2i", 0.197, 0.2884, 0.8852]], "relaxed_in": "r²SCAN+rVV10", "starting_structure": "a measured one from the Crystallography Open Database"}, "values": {"sites": {"C1": {"Vzz_1e21_V_per_m2": 1.94, "asymmetry": 0.2}, "C2": {"Vzz_1e21_V_per_m2": 3.55, "asymmetry": 0.82}, "C3": {"Vzz_1e21_V_per_m2": 2.69, "asymmetry": 0.19}, "C4": {"Vzz_1e21_V_per_m2": 2.56, "asymmetry": 0.15}, "C5": {"Vzz_1e21_V_per_m2": -3.41, "asymmetry": 0.08}, "C6": {"Vzz_1e21_V_per_m2": 1.75, "asymmetry": 0.21}, "C7": {"Vzz_1e21_V_per_m2": -2.67, "asymmetry": 0.33}, "C8": {"Vzz_1e21_V_per_m2": 2.15, "asymmetry": 0.19}, "C9": {"Vzz_1e21_V_per_m2": 2.16, "asymmetry": 0.17}, "H1": {"Vzz_1e21_V_per_m2": 3.63, "asymmetry": 0.15, "isotope": "2H", "quadrupole_coupling_size_MHz": 0.251, "highest_NQR_line_MHz": 0.197}, "H2": {"Vzz_1e21_V_per_m2": 2.9, "asymmetry": 0.08, "isotope": "2H", "quadrupole_coupling_size_MHz": 0.2, "highest_NQR_line_MHz": 0.154}, "H3": {"Vzz_1e21_V_per_m2": 3.54, "asymmetry": 0.15, "isotope": "2H", "quadrupole_coupling_size_MHz": 0.245, "highest_NQR_line_MHz": 0.193}, "H4": {"Vzz_1e21_V_per_m2": 2.9, "asymmetry": 0.06, "isotope": "2H", "quadrupole_coupling_size_MHz": 0.201, "highest_NQR_line_MHz": 0.154}, "H5": {"Vzz_1e21_V_per_m2": 2.87, "asymmetry": 0.07, "isotope": "2H", "quadrupole_coupling_size_MHz": 0.198, "highest_NQR_line_MHz": 0.152}, "H6": {"Vzz_1e21_V_per_m2": 2.83, "asymmetry": 0.08, "isotope": "2H", "quadrupole_coupling_size_MHz": 0.195, "highest_NQR_line_MHz": 0.151}, "H7": {"Vzz_1e21_V_per_m2": 2.85, "asymmetry": 0.08, "isotope": "2H", "quadrupole_coupling_size_MHz": 0.197, "highest_NQR_line_MHz": 0.151}, "H8": {"Vzz_1e21_V_per_m2": 2.52, "asymmetry": 0.18, "isotope": "2H", "quadrupole_coupling_size_MHz": 0.174, "highest_NQR_line_MHz": 0.139}, "H9": {"Vzz_1e21_V_per_m2": 2.91, "asymmetry": 0.09, "isotope": "2H", "quadrupole_coupling_size_MHz": 0.201, "highest_NQR_line_MHz": 0.155}, "O": {"Vzz_1e21_V_per_m2": 14.5, "asymmetry": 0.64, "isotope": "17O", "quadrupole_coupling_size_MHz": 8.99, "highest_NQR_line_MHz": 2.52}, "N": {"Vzz_1e21_V_per_m2": -8.1, "asymmetry": 0.25, "isotope": "14N", "quadrupole_coupling_size_MHz": 4.0, "highest_NQR_line_MHz": 3.26}, "Cl": {"Vzz_1e21_V_per_m2": 34.3, "asymmetry": 0.07, "Vzz_axis": "towards a neighbouring C", "isotope": "35Cl", "quadrupole_coupling_size_MHz": 67.8, "highest_NQR_line_MHz": 33.9}}}, "ground_state": {"method": "r²SCAN+rVV10", "program": "dft", "energy_above_hull_meV_per_atom": 232, "magnetic_order": "none"}, "notes_on_the_results": {"notes": ["By Löwdin's projections, Cl's p orbital along the axis of Vzz holds 1.29 electrons, and the two across it 1.94 each on average. These counts move charge from anions to cations, so they compare only between sites with like neighbours, and to about 0.03 electron. In our tests such counts followed large changes of a gradient, but not always those of about 10%.", "Where the asymmetry is near 1, Vzz's sign and axis say little.", "The remaining notes are on the crystal's structure and ground state.", "Its volume ends 9% smaller and its cell's a ends 6% shorter than in the measured structure from which it began. The calculation leaves out thermal and zero-point expansion."]}, "run_times": {"this_property": ["r²SCAN+rVV10 single point with electric field gradients (42 atoms, 108 k-points): 17 s on 16 vCPUs (AMD EPYC).", "r²SCAN+rVV10 single point (42 atoms, 108 k-points): 27 s on 16 vCPUs (AMD EPYC).", "Together these used 12 vCPU-minutes."]}}